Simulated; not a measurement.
{"formula": "K3NaSi4", "space_group": "P2_1/c", "property": "spin–orbit splittings at the band edges", "method": {"name": "r²SCAN with spin–orbit coupling", "program": "dft", "known_error": "In our tests on 11 semiconductors with no atom heavier than tellurium, r²SCAN's split-off energies were typically 5% under the measured ones (in Carrier and Wei, arXiv:cond-mat/0403409), while its gaps are usually too narrow, and its spin splittings have had only one test against measurement (Sakano et al., arXiv:1205.3005)."}, "notes": ["The bands, and so the gap, were made self-consistent with spin–orbit coupling, with no atom moved.", "The crystal has an inversion, which with time reversal keeps every level twofold, so no band's spins are split.", "Coordinates of k are in the reciprocal axes of the conventional cell.", "The remaining notes are on the crystal's structure and ground state.", "The gap in r²SCAN is typically 20 to 30% too narrow, by our tests."], "structure": {"cell": {"a": 6.713, "b": 13.811, "c": 11.6, "beta": 114.02}, "sites": [["K", "4e", 0.1264, 0.1432, 0.0697], ["K", "4e", 0.2662, 0.5234, 0.2355], ["K", "4e", 0.2851, 0.1131, 0.4749], ["Na", "4e", 0.4327, 0.7162, 0.6284], ["Si", "4e", 0.0756, 0.1929, 0.7681], ["Si", "4e", 0.1529, 0.6289, 0.9366], ["Si", "4e", 0.2199, 0.5847, 0.7549], ["Si", "4e", 0.2895, 0.7499, 0.8384]], "relaxed_in": "r²SCAN", "starting_structure": "a calculated one from the Materials Cloud three-dimensional crystals database, as copied in the data set Massive Atomic Diversity"}, "values": {"r²SCAN_gap_without_the_coupling_eV": 1.5, "r²SCAN_gap_with_the_coupling_eV": 1.5, "valence_top_at": "zone-boundary point k = (0.5, 0, 0)", "conduction_bottom_at": "near k = (0.05, 0, −0.28)", "valence_spin_splitting_meV": 0, "valence_spin_splitting_coefficient_α_eV_Å": 0, "conduction_spin_splitting_meV": 0, "conduction_spin_splitting_coefficient_α_eV_Å": 0}, "ground_state": {"method": "r²SCAN", "program": "dft", "energy_above_hull_meV_per_atom": 0, "magnetic_order": "none"}, "notes_on_the_results": {"notes": ["Without the coupling, neither edge is a threefold level that lies clear of the other bands, so no split-off energy is given."]}, "run_times": {"this_property": ["r²SCAN+SOC single point with band energies (32 atoms, 12 k-points, with a search for the band edges over many further k-points): 36 s on 16 vCPUs (AMD EPYC)."]}}